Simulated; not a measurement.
{"formula": "C8H12CuN18O6", "space_group": "P-1", "property": "relaxed structure and formation energy", "method": {"name": "r²SCAN+rVV10", "program": "dft", "known_error": "On molecular and organic crystals with hydrogen in our tests, none with a Hubbard U, it put 14 formation energies 0.1 eV per atom below their measured enthalpies, and made volumes 5% too small, on average. Its competing phases and elements may have used any of our builds. Put on one zero, their energies agreed within 0.13 meV per atom in nine of ten, but about one magnetic run in fifty ended in another state."}, "notes": ["The hull is built from a list of measured and predicted phases of these elements, in the same method. Most of those were relaxed by a learned potential and then loosely by DFT, which in a few left the potential's cell as it was.", "In our tests the cohesive energies of 22 transition metals missed by 0.4 eV per atom on average, and a compound carries its elements' errors in proportion.", "The formation energy leaves out zero-point energy, which matters with so much hydrogen, and in our tests those of compounds rich in N–H bonds lay 0.06 to 0.19 eV per atom below their measured enthalpies.", "The cohesive energy is relative to free atoms, and not to free molecules.", "An organic compound can lie far above the hull and still keep, since its bonds change only over high barriers.", "The groups are judged by their atoms' distances, and leave out bonds to metals.", "A label such as C1 counts that element's sites, in the structure's order.", "The formation energy is relative to fcc Cu, graphite, O₂ molecules, N₂ molecules and H₂ molecules.", "Our list of phases has no other structure of this formula, so none was compared.", "r²SCAN binds monovalent Cu in oxides too weakly against divalent Cu and the metal, by about 0.1 eV for each Cu atom in our test against measurement. So it makes Cu₂O unstable against CuO and Cu, though the real one is stable.", "Without a U, the gap in r²SCAN+rVV10 of a compound with moments on an open d shell can be several times too narrow.", "r²SCAN+rVV10 can choose the wrong magnetic order, or give one to a crystal that really has none."], "caution": "Some of these results are doubtful; see the notes after them.", "values": {"formation_energy_eV_per_atom": -0.039, "energy_above_hull_meV_per_atom": 432, "cohesive_energy_eV_per_atom": 4.42, "band_gap_eV": 1.62, "gap_is_direct": true, "least_direct_gap_eV": 1.62, "density_g_per_cm3": 2.02, "volume_Å3_per_atom": 9.51, "magnetic_order": "ferromagnetic", "kind_of_order_is_decided_in_this_method": false, "net_moment_μB_per_formula_unit": 1.0, "covalent_groups_of_non_metals_per_formula_unit": {"C4H6N8": 2, "NO3": 2}, "dimensions_of_bonding": 0, "is_polar": false, "nearest_neighbours_Å": {"N–H": 1.02, "C–H": 1.09, "O–N": 1.24, "N–N": 1.28, "C–N": 1.32, "Cu–N": 1.95}, "neighbours": {"Cu": "4 N (2 at 1.95 and 2 at 2.08 Å) and 2 O at 2.42 Å [CuN₄O₂ octahedron, uneven bonds, angles 86 to 94°]", "C1 and C4": "2 N at 1.32 to 1.33 Å (106 to 107° apart) and 1 C at 1.48 Å", "C2 and C3": "2 H at 1.09 Å (107 to 109° apart) and 2 C at 1.48 to 1.53 Å (C–C–C 111 to 115°)", "O1": "1 N at 1.26 Å and 1 Cu at 2.42 Å (N–O–Cu 122°)", "O2 and O3": "1 N at 1.24 to 1.27 Å", "N1 and N6": "1 C at 1.32 to 1.33 Å, 1 N at 1.35 to 1.36 Å (C–N–N 107 to 108°) and 1 Cu at 1.95 to 2.08 Å", "N2 and N8": "1 H at 1.02 to 1.04 Å, 1 C at 1.33 Å and 1 N at 1.34 Å (C–N–N 110°)", "N3": "3 O (1 at 1.24, 1 at 1.26 and 1 at 1.27 Å)", "N4, N5, N7 and N9": "2 N at 1.28 to 1.36 Å (107 to 110° apart)", "H1": "1 N at 1.02 Å, facing 1 O at 2.05 Å (N–H···O 131°)", "H2, H3, H5 and H6": "1 C at 1.09 Å", "H4": "1 N at 1.04 Å, facing 1 O at 1.77 Å (N–H···O 166°)"}, "lowest_mixture_of_other_formulas": [{"formula": "N2", "space_group": "P4_2/mnm", "share_of_atoms": 0.333, "formation_energy_eV_per_atom": -0.047, "structure_is_from": "the Materials Project"}, {"formula": "NH4HCO3", "space_group": "Pccn", "share_of_atoms": 0.333, "formation_energy_eV_per_atom": -0.965, "structure_is_from": "the Materials Project"}, {"formula": "NH4CH2O2N", "space_group": "Ibam", "share_of_atoms": 0.183, "formation_energy_eV_per_atom": -0.731, "structure_is_from": "the Materials Project"}, {"formula": "C", "share_of_atoms": 0.128}, {"formula": "Cu", "share_of_atoms": 0.022}], "energy_above_that_mixture_meV_per_atom": 432}, "measured": ["Measured at 100 K: a = 7.546 Å, b = 7.868 Å, c = 8.709 Å, α = 65.66°, β = 73.37° and γ = 73.51° (Evers et al., Inorganic chemistry, 2014; COD 4341304). The relaxed volume is 3.4% smaller. In the measured cell, the relaxed fractional coordinates put every atom but H within 0.08 Å of its measured place, and every H within 0.24 Å. A measured place of H is often rough, above all where it was found with X-rays, which hardly see H and put it too near the atom that it is bonded to.", "Measured: volume 9.85 Å³/atom (100 K, diffraction)."], "structure": {"cell": {"a": 7.441, "b": 7.774, "c": 8.589, "alpha": 65.84, "beta": 74.56, "gamma": 73.47}, "sites": [["Cu", "1a", 0, 0, 0], ["C", "2i", 0.0093, 0.4126, 0.7984], ["C", "2i", 0.1709, 0.4138, 0.867], ["C", "2i", 0.3597, 0.3361, 0.7706], ["C", "2i", 0.3953, 0.1271, 0.8052], ["O", "2i", 0.011, 0.8865, 0.7736], ["O", "2i", 0.173, 0.8196, 0.5484], ["O", "2i", 0.1903, 0.0793, 0.5762], ["N", "2i", 0.0651, 0.7386, 0.163], ["N", "2i", 0.0815, 0.4438, 0.3224], ["N", "2i", 0.1254, 0.9308, 0.6331], ["N", "2i", 0.1987, 0.6849, 0.2622], ["N", "2i", 0.2098, 0.5064, 0.3588], ["N", "2i", 0.2884, 0.9977, 0.9067], ["N", "2i", 0.388, 0.8252, 0.8961], ["N", "2i", 0.4449, 0.9676, 0.263], ["N", "2i", 0.4522, 0.154, 0.2056], ["H", "2i", 0.06, 0.3059, 0.3874], ["H", "2i", 0.156, 0.3263, 1.0049], ["H", "2i", 0.1695, 0.5607, 0.8506], ["H", "2i", 0.332, 0.9146, 0.3557], ["H", "2i", 0.3691, 0.414, 0.6307], ["H", "2i", 0.4753, 0.3619, 0.8087]], "relaxed_in": "r²SCAN+rVV10", "before_relaxation": {"source": "a measured one from the Crystallography Open Database", "space_group": "P-1", "cell": {"a": 7.546, "b": 7.868, "c": 8.709, "alpha": 65.66, "beta": 73.37, "gamma": 73.51}, "sites": [["Cu", "1a", 0, 0, 0], ["C", "2i", 0.0131, 0.4107, 0.7983], ["C", "2i", 0.1746, 0.4115, 0.8625], ["C", "2i", 0.3612, 0.3338, 0.7631], ["C", "2i", 0.3965, 0.125, 0.8034], ["O", "2i", 0.0151, 0.8845, 0.7779], ["O", "2i", 0.1656, 0.8255, 0.5467], ["O", "2i", 0.1916, 0.0777, 0.5772], ["N", "2i", 0.0614, 0.7389, 0.162], ["N", "2i", 0.0758, 0.4459, 0.3186], ["N", "2i", 0.1255, 0.9313, 0.6342], ["N", "2i", 0.1956, 0.6831, 0.2591], ["N", "2i", 0.2045, 0.5057, 0.3539], ["N", "2i", 0.2872, 0.9986, 0.9052], ["N", "2i", 0.3877, 0.8248, 0.8994], ["N", "2i", 0.4429, 0.9701, 0.2598], ["N", "2i", 0.4495, 0.156, 0.2], ["H", "2i", 0.053, 0.337, 0.37], ["H", "2i", 0.164, 0.337, 0.984], ["H", "2i", 0.172, 0.536, 0.847], ["H", "2i", 0.357, 0.927, 0.334], ["H", "2i", 0.366, 0.396, 0.638], ["H", "2i", 0.461, 0.362, 0.788]]}}, "notes_on_the_results": {"notes": ["DFT reaches this structure both by itself and after a learned potential has taken the relaxation's first steps. No distortion of lower symmetry was looked for, except any that an order of spins or orbitals brings, so the crystal may be unstable against one.", "The strongest bonds, judged by their lengths, form separate CuC₈O₆N₁₈H₁₂ groups, and the shortest contact between those is O–H at 1.77 Å. Between atoms other than H it is O–N at 2.79 Å.", "The magnetic order is undecided, since the lowest states are too close to rank with confidence. The spins lie 7.4 Å or more apart and hardly couple, so they would be paramagnetic at all but the lowest temperatures.", "The band gap is direct, at the zone-boundary point k = (0, 0.5, 0). Both edges of the gap belong to the minority spin. Here k is in the reciprocal axes of the conventional cell."]}, "run_times": {"relaxation_and_ground_state": ["The learned potential PET-MAD, first guess at the structure, which DFT may not use (45 atoms): 21 s on 4 vCPUs (Intel Xeon).", "r²SCAN+rVV10 single point, 17 runs: from 6 s (45 atoms, 18 k-points, light settings) to 33 s (90 atoms, 12 k-points, spin-polarised, light settings) on 16 vCPUs, summing to 3.4 min.", "r²SCAN+rVV10 relaxation, 5 runs (spin-polarised): from 30 s (45 atoms, 18 k-points, 9 steps) to 89 s (90 atoms, 48 k-points, 2 steps) on 16 vCPUs, summing to 4.0 min.", "r²SCAN+rVV10 single point with band energies, 2 runs (45 atoms, 96 k-points, spin-polarised): 38 s (bands at 22 k-points) and 66 s (bands at 104 k-points) on 16 vCPUs (AMD EPYC).", "Together these used 2.5 vCPU-hours."]}}